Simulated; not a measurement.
{"formula": "Sn3N4", "space_group": "Fd-3m", "property": "relaxed structure and ground state", "method": {"name": "r²SCAN+rVV10", "program": "dft", "spin_orbit_shift_from": {"band gap": "r²SCAN+rVV10+SOC", "formation energy": "r²SCAN+rVV10+SOC"}, "in_general": "The crystal is relaxed with density functional theory in a plane-wave PAW code, using r²SCAN+rVV10, with spin. That is r²SCAN, a meta-GGA functional, with the nonlocal rVV10 term for dispersion forces. DFT starts from a learned potential's guess (PET-MAD or PET-OMat) where that lies near the starting structure, and from the starting structure too where the guess goes far. A few collinear magnetic orders are tried wherever a moment survives, and the relaxation keeps the starting symmetry unless such an order lowers it. All this is at 0 K, for perfectly ordered crystals, without zero-point energy, spin–orbit coupling or a Hubbard U."}, "structure": {"origin_choice": 2, "cell": {"a": 9.016}, "sites": [["Sn", "8a", 0.125, 0.125, 0.125], ["Sn", "16d", 0.5, 0.5, 0.5], ["N", "32e", 0.2589, 0.2589, 0.2589]], "relaxed_in": "r²SCAN+rVV10", "starting_structure": "a calculated one from the Materials Project", "before_relaxation": {"space_group": "Fd-3m", "origin_choice": 2, "cell": {"a": 9.048}, "sites": [["Sn", "8a", 0.125, 0.125, 0.125], ["Sn", "16d", 0.5, 0.5, 0.5], ["N", "32e", 0.259, 0.259, 0.259]]}}, "values": {"volume_Å3_per_atom": 13.09, "density_g_per_cm3": 7.47, "formation_energy_eV_per_atom": -0.019, "cohesive_energy_eV_per_atom": 4.24, "band_gap_eV": 0.97, "least_direct_gap_eV": 0.97, "formation_energy_with_spin_orbit_eV_per_atom": -0.011, "band_gap_with_spin_orbit_eV": 0.97, "magnetic_order": "none"}, "notes_on_the_results": {"notes": ["Relaxed Sn₃N₄: space group Fd-3m, 14 atoms in the primitive cell, 13.09 Å³ per atom, 7.47 g/cm³", "Neighbours: Sn1 has 4 N at 2.09 Å [SnN₄ tetrahedron]. Sn2 has 6 N at 2.18 Å [SnN₆ octahedron, angles 86 to 94°]. N has 4 Sn (1 at 2.09 and 3 at 2.18 Å). The shortest Sn–Sn distance is 3.19 Å.", "Formation energy: −0.019 eV per atom, from grey Sn (space group Fd-3m) and N₂ molecules.", "Magnetism: no moments survive from a start with parallel spins.", "Band gap (r²SCAN+rVV10): 0.97 eV, direct, at Γ.", "Band gap in r²SCAN+rVV10, with spin–orbit coupling: 0.97 eV, against 0.97 eV without it. With it the gap is direct, or nearly so.", "In r²SCAN+rVV10 the coupling raises the formation energy by 0.008 eV per atom, to −0.011."]}, "run_times": {"this_calculation": ["r²SCAN+rVV10 single point, 3 runs (14 atoms): from 3 s (4×4×4 k-mesh) to 5 s (4×4×4 k-mesh, spin-polarised) on 4 vCPUs (AMD EPYC), summing to 12 s.", "r²SCAN+rVV10 relaxation (14 atoms, 5×5×5 k-mesh, 5 steps): 6 s on 4 vCPUs (AMD EPYC).", "r²SCAN+rVV10 single point with band energies, 2 runs (14 atoms, 5×5×5 k-mesh): 4 s (bands at 9 k-points) and 6 s (bands at 47 k-points) on 4 vCPUs (AMD EPYC).", "r²SCAN+rVV10+SOC single point with band energies (14 atoms, 4×4×4 k-mesh, bands at 7 k-points): 6 s on 16 vCPUs (AMD EPYC).", "Together these used 3.5 vCPU-minutes."]}}